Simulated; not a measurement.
{"formula": "Pb2Br3Cl", "space_group": "C2/m", "property": "Bader charges", "method": {"name": "r²SCAN+rVV10, with Bader's analysis of the density", "program": "our DFT code", "known_error": "In our tests on over 100 crystals, our DFT code's and VASP's mean charges of an element differed by 0.01 e in the median, and by about 0.3 e at most, in perchlorates, where our DFT code's match a calculation with all the electrons."}, "notes": ["A Bader charge is not an oxidation state: in a salt it's usually smaller, and in an alloy it also counts how the atoms share the space.", "Our own script averages the atoms' charges, and gives any maximum of the density on a bond between two like atoms of a non-metal or metalloid to those atoms.", "The values leave out spin–orbit coupling.", "The remaining notes are on the crystal's structure and ground state.", "Without spin–orbit coupling, the gap in r²SCAN+rVV10 of a halide of Tl or Pb is typically about 10% too narrow.", "With spin–orbit coupling a gap in r²SCAN+rVV10 is usually too narrow, so it needn't be nearer the real one than the gap without."], "values": {"mean_charges_e": {"Pb": 1.25, "Br": -0.6, "Cl": -0.7}, "mean_basin_volumes_Å3": {"Pb": 24.7, "Br": 39.0, "Cl": 29.5}}, "structure": {"cell": {"a": 17.175, "b": 4.468, "c": 11.674, "beta": 116.66}, "sites": [["Pb", "4i", 0.117, 0, 0.4244], ["Pb", "4i", 0.3613, 0, 0.1616], ["Br", "4i", 0.1559, 0, 0.0203], ["Br", "4i", 0.2768, 0, 0.3835], ["Br", "4i", 0.4464, 0, 0.7746], ["Cl", "4i", 0.0738, 0, 0.6553]], "relaxed_in": "r²SCAN+rVV10", "starting_structure": "a calculated one from the Open Quantum Materials Database"}, "ground_state": {"method": "r²SCAN+rVV10", "program": "our DFT code", "energy_above_hull_meV_per_atom": 38, "magnetic_order": "none"}, "notes_on_the_results": {"notes": ["The basins leave out 2% of the cell, where the density is under 0.001 electrons per bohr³."]}, "run_times": {"this_property": ["Our DFT code, r²SCAN+rVV10 single point with Bader charges (12 atoms, 108 k-points): 13 s on 16 vCPUs (AMD EPYC)."]}}